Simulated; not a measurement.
{"material": "amorphous In₅₉Hf₂₄Si₁₇ oxide", "nominal_atomic_percent": {"Hf": 8.87, "In": 21.81, "O": 63.03, "Si": 6.28}, "how_its_cells_were_made": "The learned potential PET-MAD-S 1.6 cooled 6 melts of about 101 atoms (starting temperature 4000 to 4400 K) at 88 to 98 K/ps, with its pressure corrected to DFT's, to 45% of their starting temperature, and then to 300 K in a few ps. VASP, in r²SCAN+rVV10 without spin, then relaxed each glass's atoms and volume at 0 K. Springs kept the hot anions from pairing. So fast a quench leaves more disorder than a real glass has, and the composition may really crystallise or unmix.", "cell": "Number 5 of 5. One cell's values scatter about the glass's.", "atoms_in_the_cell": {"Hf": 9, "In": 22, "O": 65, "Si": 7}, "structure": {"method": "A learned potential's quench, last relaxed in r²SCAN+rVV10 by our DFT code.", "cubic_cell_side_angstrom": 11.019, "positions_angstrom": {"Hf": [[7.36, 4.33, 10.11], [6.21, 1.35, 8.37], [1.43, 9.38, 2.21], [3.25, 3.28, 10.15], [9.69, 9.45, 4.26], [2.33, 5.27, 5.59], [6.65, 9.33, 8.83], [1.65, 4.2, 2.38], [5.27, 2.33, 4.84]], "In": [[0.4, 2.66, 7.81], [10.45, 4.21, 10.95], [3.17, 9.81, 4.9], [5.07, 4.73, 1.67], [8.64, 1.88, 5.48], [3.07, 0.19, 8.23], [7.61, 6.56, 1.53], [5.03, 4.26, 7.38], [1.87, 5.9, 8.76], [0.38, 10.67, 6.41], [6.61, 1.85, 1.28], [8.3, 10.12, 0.96], [3.65, 1.02, 2.1], [5.08, 9.1, 1.38], [9.13, 0.93, 9.55], [10.1, 8.26, 9.88], [1.04, 0.85, 10.59], [8.65, 4.93, 7.33], [5.2, 7.53, 5.98], [4.95, 6.84, 9.63], [10.19, 1.43, 2.3], [9.86, 4.67, 4.34]], "O": [[3.22, 5.37, 3.54], [9.77, 0.18, 5.24], [8.51, 1.29, 0.88], [2.27, 2.32, 3.34], [6.26, 2.45, 6.63], [6.75, 6.72, 5.01], [1.38, 6.96, 6.0], [2.11, 1.91, 8.88], [7.12, 10.81, 7.09], [5.49, 4.34, 5.01], [3.07, 9.32, 0.62], [1.42, 4.34, 10.05], [1.22, 1.67, 5.9], [7.16, 8.61, 1.76], [3.34, 3.29, 5.58], [5.28, 9.68, 5.52], [2.98, 1.62, 0.26], [3.95, 5.87, 6.65], [8.48, 4.4, 0.73], [7.81, 9.35, 4.89], [6.21, 5.86, 0.06], [0.82, 0.21, 1.52], [0.17, 7.21, 8.31], [5.51, 0.14, 1.46], [3.71, 0.97, 4.97], [6.77, 0.83, 4.7], [4.96, 10.81, 8.6], [9.39, 2.69, 3.73], [3.36, 10.12, 2.88], [5.25, 2.55, 2.81], [6.74, 5.11, 8.23], [9.64, 3.14, 6.79], [3.92, 5.07, 9.24], [2.13, 7.53, 2.52], [1.44, 4.48, 7.23], [0.42, 5.68, 1.56], [9.29, 6.19, 3.0], [9.46, 7.17, 0.61], [3.2, 4.23, 1.06], [4.71, 7.03, 2.11], [5.69, 3.3, 0.12], [4.62, 2.59, 8.67], [0.83, 8.33, 0.11], [0.29, 3.04, 1.54], [9.91, 6.1, 6.16], [10.63, 2.31, 9.99], [1.8, 10.14, 9.53], [0.89, 4.54, 4.26], [2.88, 7.6, 9.53], [9.88, 10.25, 10.61], [9.3, 10.6, 2.72], [2.33, 10.03, 6.75], [7.23, 0.04, 9.79], [5.55, 7.89, 7.91], [10.68, 8.27, 2.68], [0.98, 9.93, 4.17], [5.65, 8.64, 10.43], [8.31, 8.36, 8.96], [7.98, 4.42, 5.21], [3.69, 7.74, 4.56], [10.42, 8.71, 6.18], [6.72, 5.13, 2.87], [9.23, 4.97, 9.33], [7.65, 2.52, 9.21], [10.61, 0.63, 8.04]], "Si": [[2.44, 2.06, 4.96], [6.75, 10.38, 5.52], [6.74, 5.22, 4.51], [2.2, 8.8, 10.4], [10.38, 6.85, 1.95], [10.95, 7.27, 6.67], [3.46, 6.95, 3.15]]}}, "density": {"method": "The volume that VASP's r²SCAN+rVV10 gave after the learned potential's quench.", "known_error": "It was 4% from the measured density (root mean square) in 45 oxide glasses and dense films.", "g_per_cm3": 6.66}, "thermal_conductivity": {"method": "Calculated by the harmonic theory of Allen and Feldman, in r²SCAN+rVV10 without spin, by our plane-wave PAW DFT code. That relaxed the cell's atoms again at its volume, to 0.003 eV/Å, and found its force constants by perturbation theory, at 500 eV and Γ. They were interpolated to 4×4×4 wavevectors, with the long-ranged forces of the Born charges. A mode's diffusivity sums its couplings to the others by the heat flux, and we gave that sum's delta function a Gaussian's standard deviation of 1 meV, which is four spacings of the lower half of the modes. The modes have Bose–Einstein statistics, and the structure is frozen at every temperature. Anharmonicity, the long free paths of sound waves, any electrons' heat and a film's interfaces are left out.", "known_error": "It usually reads low, and it failed its check on films. For about 55 bulk oxide glasses at room temperature, it gave a median 0.8 of the measured value, and 0.65 to 1.1 for eight in ten. About a quarter of those were measured as diffusivities, which we multiplied by our own heat capacities. For 19 oxide and nitride films the median was 0.8 too, but that range was 0.5 to 1.6, and it predicted the changes between one laboratory's films no better than assuming none. In–Zn and In–Ga–Zn oxides read 0.45 to 0.75, and no oxide of Hf or Zr could be checked. Other temperatures are nearly unchecked, and the cold values can be much lower still, as Si₃N₄'s was at 100 K.", "cautions": ["Some of these results are doubtful; see the notes after them."], "at_300_k_w_per_m_k": 0.671, "along_x_y_and_z_at_300_k_w_per_m_k": [0.703, 0.657, 0.655], "by_temperature_w_per_m_k": {"100 K": 0.389, "150 K": 0.502, "200 K": 0.58, "250 K": 0.634, "300 K": 0.671, "400 K": 0.718, "500 K": 0.744, "600 K": 0.76}, "notes_on_the_results": {"cautions": ["In this cell, some interpolated modes away from Γ are imaginary, and are left out."]}}, "dielectric_response": {"method": "Perturbation theory in r²SCAN+rVV10 by our DFT code, on a shifted 2×2×2 mesh, with the ions' part from the harmonic modes at Γ. One soft mode can dominate that part in a cell.", "known_error": "These weren't themselves checked against measurements. In 356 oxide cells both constants were a median 2% above those of a method in VASP, whose static constant erred by about 25% against measured oxides. That one was 1.6 to 1.8 times too high for five of nine films with much La or Zr, and only 0.4 to 0.6 of the four highest measured constants, those of Nb₂O₅, SrTa₂O₆, LaLuO₃ and a bismuth borate.", "electronic_dielectric_constant": 3.9, "static_dielectric_constant": 16.6, "mean_born_charges_e": {"Hf": 4.83, "In": 3.3, "O": -2.15, "Si": 3.37}}, "notes_on_the_results": {"remarks": ["One melt gave no relaxation. The relaxation stalled."]}, "run_times": ["r²SCAN+rVV10 relaxation, perturbation theory with a field and Allen–Feldman sums in our DFT code (103 atoms): 671 s on 16 vCPUs (AMD EPYC)."]}